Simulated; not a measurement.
{"formula": "YPt2Cu", "space_group": "P4/mmm", "property": "electric field gradients and quadrupole couplings", "method": {"name": "r²SCAN", "program": "dft", "known_error": "These runs use's own PAW data, which differ from the ground state's."}, "notes": ["The gradients are for atoms at rest. Vzz is the tensor's principal value of largest size. A coupling is the size of eQVzz/h, for the isotope's tabulated quadrupole moment Q (Stone, IAEA, INDC(NDS)-0833, 2021).", "Spin–orbit coupling is left out, which can move the gradients at and beside Pt. In our tests it moved some heavy elements' by next to nothing, and Bi's in Bi₂Se₃ by over half.", "We haven't compared a gradient at Pt with measurement, so the known error doesn't cover it."], "caution": "Some of these results are doubtful; see the notes after them.", "values": {"sites": {"Y": {"Vzz_1e21_V_per_m2": -4.21, "asymmetry": 0.0}, "Pt": {"Vzz_1e21_V_per_m2": 20.7, "asymmetry": 0.62, "Vzz_axis": "along c"}, "Cu": {"Vzz_1e21_V_per_m2": -3.34, "asymmetry": 0.0, "isotope": "63Cu", "quadrupole_coupling_size_MHz": 17.7, "highest_NQR_line_MHz": 8.87}}}, "structure": {"cell": {"a": 4.122, "c": 3.928}, "sites": [["Y", "1a", 0, 0, 0], ["Pt", "2e", 0, 0.5, 0.5], ["Cu", "1c", 0.5, 0.5, 0]], "relaxed_in": "r²SCAN", "starting_structure": "a calculated one from the Alexandria database"}, "ground_state": {"method": "r²SCAN", "program": "dft", "energy_above_hull_meV_per_atom": 63, "magnetic_order": "none"}, "notes_on_the_results": {"notes": ["By Löwdin's projections in the DFT code, Pt's d orbitals hold 9.07 electrons, and dxy + dx²−y² − (dxz + dyz)/2 − dz² is −0.02, with z along the axis of Vzz. These counts move charge from anions to cations, so they compare only between sites with like neighbours, and to about 0.03 electron. A positive imbalance makes Vzz more positive, but uneven p orbitals, which aren't counted, often outweigh it.", "The gradient at Pt is what is left of large parts that cancel.", "At Y and Cu, a coarser mesh of k-points may change the gradient by up to a quarter, or by 0.04 × 10²¹ V/m² where it is small."]}, "run_times": {"this_property": ["r²SCAN single point with electric field gradients (4 atoms, 14,440 k-points): 1.9 min on 4 vCPUs (Intel Xeon).", "r²SCAN single point with electric field gradients on a coarser k-mesh as a check (4 atoms, 5,600 k-points): 48 s on 4 vCPUs (Intel Xeon).", "r²SCAN single point (4 atoms, 3,168 k-points): 42 s on 4 vCPUs (Intel Xeon).", "Together these used 13 vCPU-minutes."]}}